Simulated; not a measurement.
{"guest": "Hf", "face": "NiSi(010)", "about": "Hf in place of Ni, from the face inwards. That bears on whether it gathers at the face of a growing film of NiSi, or is buried in it. The face was cut from the crystal with a = 5.16, b = 3.36, c = 5.60 Å, with Ni and Si outermost.", "method": "Plane-wave PAW DFT in VASP 6.6.1, with its usual datasets at 450 eV. rev-vdW-DF2 made the structures, from the proposals of the learned potential PET-MAD. RPBE, BEEF-vdW and r²SCAN+rVV10 are single points on those, with all lengths scaled to each one's own lattice. The face is an ideal one, in a small cell with no other defect, and energies are electronic unless they say otherwise. The slab is Ni28Si28, 10.0 Å thick with its lowest 16 atoms held, in a cell of 0.58 nm² by 23.6 Å. Its k-mesh is 3×3 for structures and 5×5 for energies, which are extrapolated from a Gaussian smearing of 0.2 eV, and have a dipole correction. The slab's runs have no spin, and each state was tested for a magnet from one start in rev-vdW-DF2. Against rev-vdW-DF2's, lengths are +1.0% in RPBE, +0.5% in BEEF-vdW, -0.8% in r²SCAN+rVV10. The guest is counted from solid Hf, and the atom that it replaces from ferromagnetic solid Ni, which needn't be in equilibrium with this compound.", "search": "One Ni atom was replaced in each of 4 of its planes. At each site, PET-MAD relaxed 32 starts up to 1.5 Å off the site, and DFT the lowest one or two that stayed within 2.4 Å of it and left the other atoms on theirs. Any structure in which whole planes of the film had slid was set aside, even if lower, since these values are for the unfaulted film. The guest may be lower between the atoms, on top of the face, or where a neighbour has filled the site, none of which is sought here, and nor is any barrier.", "known_errors": ["Our check against measurements, mostly quoted ones, had only lone atoms in pure metals, with no halogen and only two on a lattice site. It added the interstitials' zero-point energies. For the deepest H's energy against the enthalpy of solution in the bulk, in 14 cases (H), rev-vdW-DF2 was off by a mean 0.11 eV (24% of their mean size), and by 21% in the changes between them, which met our mark. The first figure is 42% in RPBE, 52% in BEEF-vdW and 23% in r²SCAN+rVV10. For the face's state against the deepest, beside the enthalpy of segregation, in 15 cases (C, S, Si and H), rev-vdW-DF2 was off by a mean 0.29 eV (23% of their mean size), and by 56% in the changes between them, which missed our mark. The first figure is 25% in RPBE, 25% in BEEF-vdW and 30% in r²SCAN+rVV10. Those on a lattice site were off by 0.70 eV (50%) and 0.75 eV (79%), against measurements that we had marked beforehand as weak.", "In random samples, the differences between a case's states and tops moved by a mean 0.01 eV (1% of their mean size) and at most 0.10 eV, in 174 cases, with two more k-points each way in rev-vdW-DF2. Lone atoms' formation energies then moved by a mean 0.01 eV (1% of their mean size) and at most 0.14 eV, in 171 cases. The Bader charges' grid wasn't tested.", "Our DFT code, a second code with its own datasets, differed on the energies between states and tops by a mean 0.02 eV (1% of their mean size) and at most 0.14 eV, in 122 cases, and in r²SCAN+rVV10 by a mean 0.02 eV (1% of their mean size) and at most 0.15 eV, in 122 cases. It didn't repeat the formation energies.", "On lattice sites, a larger slab moved those differences in rev-vdW-DF2 by a mean 0.11 eV (13% of their mean size) and at most 0.53 eV, in 18 cases, and the formation energies by a mean 0.09 eV (5% of their mean size) and at most 0.59 eV, in 20 cases.", "Between the atoms, a larger slab moved those differences in rev-vdW-DF2 by a mean 0.08 eV (4% of their mean size) and at most 0.37 eV, in 9 cases, and the formation energies by a mean 0.05 eV (4% of their mean size) and at most 0.20 eV, in 9 cases.", "With three times the starts, on the same potential, 1 of 119 states and 1 of 15 tops were new or over 0.05 eV lower."], "sites": [{"site_under_the_outermost_atoms_Å": 0.1, "the_guest_lies": "beside or over the vacancy, rather than in it", "formation_energy_eV": {"rev-vdW-DF2": 0.21, "RPBE": 0.24, "BEEF-vdW": 0.25, "r²SCAN+rVV10": 0.03, "range": "0.22 eV, 121% of their mean size", "signs": "too near zero to tell"}, "energy_over_that_at_5.0_Å_eV": {"rev-vdW-DF2": -1.95, "RPBE": -1.83, "BEEF-vdW": -1.82, "r²SCAN+rVV10": -2.34, "range": "0.52 eV, 26% of their mean size", "signs": "agree"}, "in_rev-vdW-DF2": {"move_off_the_site_Å": 0.9, "height_over_the_clean_face's_outermost_atoms_Å": 0.51, "nearest_neighbours_Å": {"Si": [2.62, 2.63, 2.78, 2.83, 2.93, 3.18], "Ni": [2.66, 2.68]}, "bader_charge_e": 1.31, "largest_move_of_a_film_atom_Å": 0.34, "it_and_its_neighbours_Å": "Hf 0.00 0.00 0.51; Si 0.81 2.45 0.12; Si -0.88 -0.95 -1.78; Ni -0.82 1.35 -1.63; Ni -0.61 -2.52 -0.13; Si 1.63 -2.21 0.10; Si -2.37 1.52 0.21; Si 2.16 -0.22 -1.45; Si -2.68 -1.64 0.07"}}, {"site_under_the_outermost_atoms_Å": 1.6, "the_guest_lies": "beside or over the vacancy, rather than in it", "formation_energy_eV": {"rev-vdW-DF2": 0.7, "RPBE": 0.63, "BEEF-vdW": 0.57, "r²SCAN+rVV10": 0.69, "range": "0.13 eV, 20% of their mean size", "signs": "agree"}, "energy_over_that_at_5.0_Å_eV": {"rev-vdW-DF2": -1.46, "RPBE": -1.45, "BEEF-vdW": -1.5, "r²SCAN+rVV10": -1.69, "range": "0.24 eV, 16% of their mean size", "signs": "agree"}, "in_rev-vdW-DF2": {"move_off_the_site_Å": 0.81, "height_over_the_clean_face's_outermost_atoms_Å": -0.97, "nearest_neighbours_Å": {"Si": [2.6, 2.62, 2.7, 2.71, 2.74, 2.92], "Ni": [2.6, 2.63, 3.02, 3.11]}, "bader_charge_e": 1.31, "largest_move_of_a_film_atom_Å": 1.08, "it_and_its_neighbours_Å": "Hf 0.00 0.00 -0.97; Si 0.45 -2.31 0.14; Ni -2.10 1.08 0.13; Si -2.50 -0.55 -1.55; Ni 2.33 1.03 -1.62; Si 0.65 1.11 -3.34; Si 1.24 1.76 0.67; Si 2.26 -1.43 -1.56; Si 0.23 -1.95 -3.13; Ni -1.65 0.94 -3.32; Ni -1.33 -2.75 -1.51"}}, {"site_under_the_outermost_atoms_Å": 3.3, "outcome": "No minimum was found with the guest on that site. DFT's starts ended 3 with one of the film's atoms moved by over 1.5 Å."}, {"site_under_the_outermost_atoms_Å": 5.0, "the_guest_lies": "in the site", "formation_energy_eV": {"rev-vdW-DF2": 2.16, "RPBE": 2.08, "BEEF-vdW": 2.07, "r²SCAN+rVV10": 2.38, "range": "0.31 eV, 14% of their mean size", "signs": "agree"}, "in_rev-vdW-DF2": {"move_off_the_site_Å": 0.33, "height_over_the_clean_face's_outermost_atoms_Å": -4.82, "nearest_neighbours_Å": {"Si": [2.54, 2.56, 2.57, 2.61, 2.65, 2.67], "Ni": [2.62, 2.63, 2.67, 2.9]}, "bader_charge_e": 1.23, "largest_move_of_a_film_atom_Å": 0.46, "it_and_its_neighbours_Å": "Hf 0.00 0.00 -4.82; Si -2.48 -0.54 -4.89; Si 0.78 1.43 -6.80; Si 0.88 1.45 -2.89; Si 0.41 -1.96 -3.15; Ni -1.58 1.15 -3.08; Ni 2.35 1.18 -4.87; Si 0.39 -1.89 -6.63; Si 2.37 -1.21 -4.88; Ni -1.58 1.12 -6.65; Ni -1.22 -2.63 -4.89"}}], "doubts": ["Some of these results are doubtful; see the notes after them."], "notes_on_the_results": {"doubts": ["The state at 0.1 Å isn't the lowest that was found. A structure with one of the film's atoms moved by over 1.5 Å lies 0.07 eV lower, in rev-vdW-DF2 on the structures' mesh, and such structures weren't sought for themselves.", "The state at 1.6 Å isn't the lowest that was found. A structure with one of the film's atoms moved by over 1.5 Å lies 0.43 eV lower, in rev-vdW-DF2 on the structures' mesh, and such structures weren't sought for themselves."]}, "run_times": ["rev-vdW-DF2 single points on a crystal at several volumes in VASP, 3 runs (1 to 8 atoms): 280 to 1,259 s each on 16 vCPUs (AMD EPYC, Intel Xeon).", "RPBE single points on a crystal at several volumes in VASP, 3 runs (1 to 8 atoms): 37 to 200 s each on 16 vCPUs (AMD EPYC).", "BEEF-vdW single points on a crystal at several volumes in VASP, 3 runs (1 to 8 atoms): 380 to 592 s each on 16 vCPUs (AMD EPYC).", "r²SCAN+rVV10 single points on a crystal at several volumes in VASP, 3 runs (1 to 8 atoms): 106 to 719 s each on 16 vCPUs (AMD EPYC, Intel Xeon).", "a search with the learned potential PET-MAD, 5 runs (56 atoms): 49 to 79 s each on 16 vCPUs (AMD EPYC, Intel Xeon).", "rev-vdW-DF2 relaxation of a slab in VASP, with the learned potential PET-MAD choosing the steps, 11 runs (56 atoms): 293 to 2,488 s each on 16 vCPUs (AMD EPYC, Intel Xeon).", "rev-vdW-DF2 single point on a slab in VASP, with Bader's charges by critic2, 4 runs (56 atoms): 318 to 550 s each on 16 vCPUs (AMD EPYC, Intel Xeon).", "RPBE, BEEF-vdW and r²SCAN+rVV10 single points on a slab in VASP, 4 runs (56 atoms): 1,961 to 2,609 s each on 16 vCPUs (AMD EPYC, Intel Xeon).", "rev-vdW-DF2 test for spin in VASP, 4 runs (56 atoms): 1,372 to 3,542 s each on 16 vCPUs (AMD EPYC, Intel Xeon)."]}